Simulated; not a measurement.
{"formula": "ScVO4", "space_group": "I4_1/a", "property": "point defect", "of": {"defect": "Cl on O's site"}, "method": {"name": "r²SCAN supercell at one k-point, searched from several starting structures in PBEsol, relaxed in VASP, given its energies by single points in our DFT code, corrected for its size, and set against HSE06's band edges", "program": "VASP 6.6.1 for the supercells' structures, with our DFT code for their energies, our DFT code for the band edges and the permittivity, our DFT code for the search for higher spins, and pydefect 0.10.1 for the correction", "known_error": "Twenty donors' levels were 0.15 eV from measured ones on average, but the seven deeper than 0.1 eV were 0.4 off and the worst 1.4; formation energies were 0.5 eV off for Schottky and Frenkel pairs, nearly all in halides, and a like calculation of neutral oxygen vacancies was 0.8 eV off. All those tests but the oxygen vacancies' had VASP's energies for the supercells, and not our DFT code's. For those energies the cells weren't relaxed again in our DFT code, which would usually change the energies only slightly. A capture's relaxation and emission peak are more sensitive to that."}, "notes": ["Charges from +1 to −1 were calculated, in a supercell of 96 atoms whose images lie 9.7 Å apart. There, at one mean-value k-point, away from Γ, VASP relaxed seven defect structures with PBEsol, and then, with r²SCAN, the best at each charge that the defect held. A relaxation stops, often at its first step in the second functional, once it is predicted to gain under 4 meV more in the first or 8 meV in the second, and that gain is counted. One that runs out of steps may have up to 50 meV left. The size correction (after Kumagai and Oba) uses a static permittivity of 16 to 25 by axis.", "The remaining notes are on the crystal's structure and ground state.", "In our tests on thirteen oxides of pentavalent V, the gap in r²SCAN was from 13% narrower than the measured one to 30% wider, and more often wider."], "caution": "Some of these results are doubtful; see the notes after them.", "values": {"host_band_gap_eV": 3.98, "stable_charges": null, "transition_levels": [{"charges": "+1/0", "above_valence_band_eV": 2.78, "below_conduction_band_eV": 1.2}], "formation_energy_with_fermi_level_at_valence_band_top_eV": {"+1": -0.74, "0": 2.04}, "formation_energy_with_fermi_level_in_mid_gap_eV": 1.25, "growth_for_these_energies": {"favours_the_defect": "most", "chemical_potentials_from_elements_at_0_K_eV": {"Cl": -1.2, "O": -2.15}, "in_equilibrium_with": ["Cl₂ gas at 1000 K and 1 bar", "solid V₆O₁₁ from the Materials Project", "solid ScOCl (structure by analogy)"]}, "unpaired_electrons": {"+1": 0, "0": 1}, "capture_of_a_carrier": {"charge_before": 0, "captures": "hole", "zero_phonon_line_eV": 2.78, "relaxation_energy_eV": null, "mean_phonon_energy_meV": null, "huang_rhys_factor": null, "classical_barrier_to_nonradiative_capture_eV": null, "emission_peak_if_radiative_eV": null, "emission_width_at_300_K_eV": null}}, "structure": {"origin_choice": 2, "cell": {"a": 4.851, "c": 10.621}, "sites": [["Sc", "4a", 0, 0.25, 0.125], ["V", "4b", 0, 0.25, 0.625], ["O", "16f", 0.1617, 0.0111, 0.2928]], "relaxed_in": "r²SCAN", "starting_structure": "a calculated one from the Open Quantum Materials Database"}, "ground_state": {"method": "r²SCAN", "program": "our DFT code", "energy_above_hull_meV_per_atom": 24, "magnetic_order": "none"}, "notes_on_the_results": {"notes": ["Aligned by the mean electrostatic potential, HSE06's valence-band top lies 0.66 eV below r²SCAN's, and its conduction-band bottom 0.58 eV above r²SCAN's, whose gap is 2.74 eV with the supercell's settings. Unless it is said below, a deep level stays put while those edges move, so its depth changes by that edge's shift.", "The formation energies and levels are from single points in our DFT code with r²SCAN, at the same k-point, on the structures that VASP relaxed: the perfect cell's and the defect's at charges of +1, 0 and −1. The elements' energies are our DFT code's too, as the chemical potentials are. The structures, the spins, the orbitals that decide which states count and the relaxation that follows a capture are VASP's. So are r²SCAN's own gap and band edges above, and the energy by which the perfect crystal traps a carrier, which therefore compares only roughly with the energies here.", "At a charge of −1 the electron has a wide orbital made of the band's own states, so that electron's energy is counted from the conduction-band bottom, and moves with it from r²SCAN to HSE06.", "At a charge of +1, it has 2 V at 2.31 to 2.81 Å, 2 Sc at 2.46 to 2.54 Å and 6 O at 2.64 to 2.77 Å, where O had 2 V at 1.73 to 2.73 Å, 2 Sc at 2.19 to 2.27 Å and 6 O at 2.59 to 2.74 Å, and one V atom has moved 0.7 Å away from the defect's site. At a charge of 0, with one unpaired electron and 77% of the atoms' spin on one V, it has 2 V at 2.31 to 2.76 Å, 2 Sc at 2.44 to 2.50 Å and 4 O at 2.65 to 2.77 Å, where O had 2 V at 1.73 to 2.73 Å, 2 Sc at 2.19 to 2.27 Å and 4 O at 2.59 to 2.72 Å. At a charge of −1, with two unpaired electrons and 84% of the atoms' spin on two V, it has 2 V at 2.32 to 2.75 Å, 2 Sc at 2.45 to 2.51 Å and 6 O at 2.65 to 2.82 Å, where O had 2 V at 1.73 to 2.73 Å, 2 Sc at 2.19 to 2.27 Å and 6 O at 2.59 to 2.74 Å, and one V atom has moved 0.7 Å away from the defect's site.", "Where a closed shell's last filled and first empty orbitals lay close in energy and were at least partly localised, our DFT code relaxed it in r²SCAN both without spin and as a triplet. For the charge of −1, where they lay 0.04 eV apart, the triplet was then relaxed in VASP too, and there it lies 1.29 eV lower than the closed shell once the spread carriers have moved with the band edges (0.70 eV lower before), and so takes its place. No state with opposed spins and no net moment was sought.", "At a charge of 0 the defect can capture a hole from the valence-band top, which frees 2.78 eV. The energy that the atoms then give to phonons is too sensitive to the small forces that were left on the initial structure, so it isn't given, and nor is what follows from it. Any error in HSE06's gap passes into these energies. The hole is taken from its band's edge, though by this method it first traps itself in this crystal, by perhaps 0.25 eV, which would lower the zero-phonon line by as much.", "At a charge of −1 the extra electrons spread widely from each of the search's usual starting structures that settled in PBEsol, whose conduction band lies too low. So three distorted starting structures were relaxed again at a k-point where that band lies 0.08 eV higher. None gave a settled structure with those electrons localised in the gap. The triplet at that charge comes from a separate test. A DX centre isn't ruled out.", "This method gives each carrier all of its band edge's move from r²SCAN to HSE06, or none of it, though a carrier may really take a part. Carriers in a wide orbital are given all of it, which raises the calculated state by 0.6 eV at a charge of −1, and may be too much. So the energy at a charge of −1 turns on that, and isn't settled. That leaves the list of stable charges and the level (0/−1) unsettled.", "At a charge of −1, but for the move of the conduction-band bottom to HSE06's, electrons are bound hardly more deeply than in the perfect crystal, if at all, and may lie on the host. So that charge isn't counted. Whether a charge more negative than 0 is stable isn't known, since that turns on an energy that this method can't give.", "These numbers aren't settled, and are only for information. The charges that came out stable are +1, 0 and −1. With the Fermi level at the valence-band top, the formation energy came out at 5.71 eV at a charge of −1. Counted from the valence-band top, the runs put the level (0/−1) at 3.67 eV.", "Cl₂ and O₂ are taken as no richer than at 1000 K and 1 bar, and all else is at 0 K. With the Fermi level less than 0.74 eV above the valence-band top its energy is below zero, so it would form until it had pushed the Fermi level back.", "Each charge's spin was chosen in PBEsol, unless a triplet was run as above, and at a k-point that splits degenerate levels, so a higher one may be the true one. Only the nearest neighbours are listed, so longer bonds may be left out. In such a compound of V, HSE06's gap may be too wide as well as too narrow, and the levels' depths err with it. The edges' error also passes into the formation energies of charged states, and of those with a shallow or localised carrier.", "The remaining notes are on the crystal's structure and ground state.", "The crystal lies 24 meV per atom above another structure of this formula, a measured one (COD 4501809) in space group I4_1/amd."]}, "run_times": {"this_property": ["Our DFT code, r²SCAN single point, 5 runs: from 4 s (12 atoms, 75 k-points) to 2.8 min (96 atoms, 1 k-point, spin-polarised) on 4 vCPUs, summing to 7.2 min.", "Our DFT code, HSE06 single point with band energies (12 atoms, 75 k-points, bands at 1 k-point): 24 s on 16 vCPUs (AMD EPYC).", "Our DFT code, r²SCAN single point with band energies (12 atoms, 147 k-points, bands at 4 k-points): 6 s on 4 vCPUs (AMD EPYC).", "Our DFT code, r²SCAN DFPT Γ-point phonons, permittivity and Born charges with their ground state (12 atoms, 128 k-points, further k-points of its own for the field's response): 15 s on 16 vCPUs (AMD EPYC).", "pydefect, finite-size charge corrections, 11 runs: 2 to 4 s each on 4 vCPUs, summing to 31 s.", "Our DFT code, r²SCAN relaxation of a supercell's atoms, to compare its spins, 2 runs (96 atoms, 1 k-point): 1.8 min (3 steps) and 11 min (spin-polarised, 6 steps) on 4 vCPUs (Intel Xeon).", "Its runs, timed or not, include those on the perfect crystal, and any on an element, but not those behind its hull of competing phases."]}}